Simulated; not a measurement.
{"film": "RhSi", "face": "MnP-type RhSi(011)", "precursor": "Rh(CH2CHCH2)3", "co_reactants": ["SiH3N(CH3)2"], "about": "A calculated cycle of thermal atomic layer deposition (ALD), in growth on one face of the film itself, so it says nothing of nucleation on another material. Its values are calculated, and use a measurement only where they say so. The precursor and the process may never have been tried, and volatility wasn't calculated. * marks an adsorbed species, (g) a gas and (s) a solid. Formulas show which atoms are joined, and no multiple bonds.", "caveat": "In rev-vdW-DF2's tests of this slab with Cl, CO and an adatom, a finer k-mesh than the energies' moved an energy of adsorption by up to 0.02 eV (1.2%), and more held layers by 0.05 eV (3.8%), where the percentages are of those energies' mean size. The film is taken to be this form of the crystal, though it may grow in another, or be amorphous.", "series": ["Thermal ALD on MnP-type RhSi(011) with SiH3N(CH3)2, in which the metal's precursor changes", "Thermal ALD on MnP-type RhSi(011) from Rh(CH2CHCH2)3, in which the co-reactant changes", "Thermal ALD from Rh(CH2CHCH2)3 and SiH3N(CH3)2, in which the film or its face changes"], "conditions": "Rh(CH2CHCH2)3 at 10 Pa for 2 s, then SiH3N(CH3)2 at 100 Pa for 10 s, each followed by 5 s in vacuum.", "method": {"slab": "The slab was cut from the crystal at rev-vdW-DF2's lattice (a = 5.570, b = 3.107, c = 6.393 Å), and is 7.0 Å thick, with its lowest 50% of atoms held and Si outermost. In rev-vdW-DF2 it had the lowest surface energy of 38 endings of 9 low-index faces that aren't polar, each in its smallest cell, at chemical potentials midway between those of the film's equilibria with its two neighbouring solids.", "dft": "Plane-wave PAW DFT in our DFT code. Each adsorbed fragment and each step was calculated alone on a slab about 11 to 14 Å wide. Learned potentials proposed poses and paths, and rev-vdW-DF2 gave the structures and the adsorbates' harmonic vibrations. r²SCAN+rVV10, optB88-vdW and RPBE are single points on those. optB88-vdW is close kin to rev-vdW-DF2, so their agreement shows little. RPBE has no dispersion, and can leave a molecule unbound on those structures, which acts as a false barrier to its landing, so its kinetics means little for bulky precursors.", "network": "The steps were listed by rule: the loss of each ligand, the scissions of small fragments, chosen transfers of H and of ligands, and the ways to volatile products. A step outside that list may be faster. A metal complex or silane that any of our cycles doses is taken only in the pose in which it lands, even where a step makes it on the face. Some have a form that is lower by 0.2 to about 2 eV, so such a step can be far too slow. A larger ligand breaks down only by the one or two routes that a rough search with the learned potential PET-MAD found easiest, and takes H in one order. That choice matters: for one Ru precursor, adding other cycles' carbon fragments cut the growth 7 to 600 times, and the precursor's own deposition thousands of times.", "rates": "Harmonic transition-state theory, on the adsorbates' own modes less a saddle's lowest, with those under 50 cm⁻¹ raised to that, and ideal gases with their full entropy. There's no tunnelling, and equivalent paths count once. Diffusion and a molecule's landing in its adsorbed state are assumed to have no barrier. An atom joins or leaves a solid, with no barrier, as a bare adatom. On a flat face a lone one usually lies well above the solid, so the last ligand may leave more easily at a real step or island. A metal atom can also do so with one of the face's O, as at a kink, and in a further run with one halogen. Either can give etching, which may or may not be real. Where DFT's layers of a compound film's own elements, or of Al or Zn, gather into islands, atoms also pass straight between those and the solids, which can speed etching as well as growth, though a step's values are a lone adatom's. Other atoms first have to leave theirs.", "simulation": "Our own mean-field rate equations, with 15 sites a nm² and nothing fitted to measurements, ran from the clean face for up to 100 cycles. Residues can go on building up for thousands, so even a growth that isn't marked as still changing may later fall, or stop. By-products never return, one with a metal, Si or B but no C or H leaves no faster than its vapour pressure in that functional allows (where it isn't also a reactant, and the calculated solids and 100 Pa of O2 can make it up; RPBE's is often many powers of ten above the others', and can give false etching), and the face keeps its structure. In a cycle, residues stay on top and block the face, and a solid that their chemical potentials favour is only noted. The precursor was also run by itself, on the steps that all its cycles on this face share, and once more with its metal's carbides, nitrides, oxides and phosphides free to grow and one atomic layer of the film within reach. Any carbon of its own can also become graphite, with no barrier, in a third such run, and in no other. In those three its own O, and its N except on a nitride, are crowded as its other fragments are. No other solid has a surface of its own, so the model can miss the growth of an oxide that ends a real window. The cycles ended sooner only where they repeated exactly, or were very slow to integrate. Any others are marked as still changing if their deposit varied by over 5% plus 0.005 atoms a nm² in the last 30, unless they swing. A swing's mean can depend on the time steps. The metal and each calculated compound of the film's two elements can grow, with no barrier to nucleation or to mixing, though a bare metal atom reaches a compound only through its pure solid, and one atomic layer of the earlier film can react in each cycle, or in the whole of a reactant's run by itself. Many windows rest on that depth. Si or B that nothing takes up stays adsorbed, so its dose limits itself by assumption. Bare foreign adatoms that are under 1e-20 a site name no solid, unless the face also holds islands of them, or bare carbon chains.", "crowding": "A fragment's binding weakens as in DFT's layers of it, or of one with the same two or more atoms other than H, and steeply beyond the densest, which a small cell can make too sharp for a large ligand. Any other, and NH3, is raised by the layer's spreading pressure times its van der Waals footprint, and if it's volatile by at most its binding. Any attraction in DFT's layers is left out, unless single atoms gather into islands. A gas with a calculated vapour pressure counts as volatile above 1e-4 Pa, a sharp switch that can itself start or stop the growth. Only this cycle's own layers lend their curves, so another cycle on this face may crowd the same fragment differently. A molecule that may lie on top of the layer takes almost no room, so one that evaporates slowly can pile up past a layer. A metal complex's saddle is raised as its reactants are, and any other by the mean of its two sides. There are no hydrogen bonds between unlike species, so NH3 and H2O are hindered too much. In 5678 of our rev-vdW-DF2 calculations of a fragment or a saddle in a layer of another, made after this rule was chosen, the mean rise was 0.52 eV, and 0.80 eV by this rule, whose mean error was 0.50 eV (77% of the rises' mean size). 40% of those layers were of O, CO, Cl or F, and 75% on pure metals. A full layer can jam, since a step's products need their whole size in it, which can give a false lack of growth. Growth can be very sensitive to those sizes: making one residue 7% smaller cut one cycle's a hundredfold, and giving fragments that differ only in H their own sizes, in place of one, moved some onsets by over 200 K, in several functionals alike. The model also assumes that H crowds only H, that bare metal atoms crowd only each other, that a co-reactant's own O, N, halogen, Si, B, Al or Zn species crowd only each other (but for O beside a halide or oxide precursor), and that all the rest crowd each other. In DFT's layers those groups do crowd each other. The assumption stands in for a real layer's defects and for reactions on top of it, so the groups' amounts can add up to more than a real face holds. One further run has a single group. Where a layer was calculated in two cells, and its lone fragment binds more strongly in the wider one than in the narrower, that gain is left out, as is any smaller repulsion."}, "checks_against_measurements": ["This model missed our pass mark against published processes (70% of each outcome right, and temperatures within 50 K, better than guessing their median and 75% in order). So did an earlier version, whose cases guided its changes. It ran at its own doses, on flat faces, and is fitted to no case, but wasn't built blind to any. Growth counted, self-limited or not, at any temperature that the paper tried, unless one foreign solid stayed favoured. The figures are rev-vdW-DF2's. Its new cases are too few for a pass. Of 6 processes that grew the metal, it grew it in 3, but all of those are just old cases with one more dose. In 6 that grew an oxide or a nitride, it grew no metal, but nothing else either. For 7 precursors, its temperatures of decomposition were a mean 219 K from the published ones (42% of the absolute temperature; +162 K with its sign), or 120 K (23%; +40 K) if their carbon can become graphite, against 85 K for guessing their median. Many of the published ones are only upper bounds, and one is disputed. On the old cases, which are no test of the changes, it grew the metal in 19 of the 24 that did (RPBE in 4, and rev-vdW-DF2 in 2 if every adsorbate crowds every other), and wrongly in 3 of the 11 that didn't. It was off by 78 K (16%; +58 K) in 18 lowest reported temperatures of growth, against 47 K for guessing, and by 267 K (50%; +255 K) in 8 of decomposition, or 126 K (24%; +37 K) with graphite, against 86 K. Temperatures outside 50 to 650 °C count as those ends, and without graphite 9 of the 15 precursors didn't decompose below 650 °C. Most of the processes that grew the metal burn the ligands of Ru, Rh or Ir, and none confirms the model's growth from a chloride, or of a silicide or an aluminide.", "Against the tabulated enthalpies of 26 whole reactions of 12 precursors (halides, carbonyls and RuO₄), for each molecule of precursor, the mean absolute error was 1.57 eV (47% of the mean size) in rev-vdW-DF2, 1.59 (47%) in r²SCAN+rVV10, 1.94 (57%) in optB88-vdW and 1.76 (52%) in RPBE. Every one was too far uphill in every method, so the methods' spread doesn't show this error. VASP repeated three of them in all but RPBE, and was a further 0.05 to 0.36 eV uphill (2% to 13% of the error). In rev-vdW-DF2, 93 differences between them of over 0.3 eV (5.1 on average) were 15% off, and 95% had the right sign. So rev-vdW-DF2 missed our pass mark (0.5 eV and 15%). For 3 that burn two precursors' ligands, the mean absolute error was 5.53 eV (8.9% of the mean size) in rev-vdW-DF2, 4.46 (7.1%) in r²SCAN+rVV10, 5.67 (9.1%) in optB88-vdW and 4.88 (7.8%) in RPBE. So rev-vdW-DF2 missed our pass mark (the same).", "Against 15 barriers of small molecules on Ru, Rh, Ir and NiAl, derived from measurements (three are those of functionals that match molecular beams, one of them RPBE), the mean absolute error was 0.41 eV (46% of the mean size) in rev-vdW-DF2, 0.50 (55%) in r²SCAN+rVV10, 0.35 (39%) in optB88-vdW and 0.16 (18%) in RPBE. On average rev-vdW-DF2 put the 7 from the gas 0.56 eV (77%) too low, the 5 splittings on the surface 0.29 eV (31%) too low and the 3 recombinations 0.28 eV (22%) too high. In rev-vdW-DF2, 29 differences between them of over 0.2 eV (0.87 on average) were 58% off, and 86% had the right sign. So rev-vdW-DF2 missed our pass mark (0.2 eV and 25%, with differences under 50% off and 85% right in sign). RPBE met it. Trends between faces are barely tested. No measured case had a halogen, a precursor or a large ligand, or was on Mo or a silicide.", "Against 9 binding energies of H, O and small molecules on Ru, Rh and Ir, derived from measurements, the mean absolute error was 0.33 eV (29% of the mean size) in rev-vdW-DF2, 0.49 (43%) in r²SCAN+rVV10, 0.33 (29%) in optB88-vdW and 0.29 (25%) in RPBE. In rev-vdW-DF2, all of them were too strong. RPBE's error is mostly that of NH₃ and two alkanes, which it binds too weakly or not at all. In rev-vdW-DF2, 7 differences between them of over 0.2 eV (0.61 on average) were 25% off, and 100% had the right sign. So rev-vdW-DF2 missed our pass mark (0.2 eV and 25%, with differences under 50% off and 85% right in sign). Trends between faces are barely tested. No measured case had a halogen, a precursor or a large ligand, or was on Mo or a compound."], "this_network": {"fragments": 70, "steps": {"with a saddle": 104, "with no saddle on their lowest proposed path": 5, "with an estimated top": 1, "left out for want of a value": 1}, "layers": 16, "left_out": ["Rh(CH2CHCH2)* + H* → Rh* + CH3CHCH2*"]}, "how_steps_are_given": "Each functional's list is the reaction energy and the barrier (electronic, in eV), and log10 of the rate constant per second at 200, 300 and 400 °C. All are for the bare face, and count from reactants that lie apart, so crowding changes them. A rate is the constant times each reactant's coverage, and a landing's is for one site at its dose's pressure. The bonds and the prefactor are rev-vdW-DF2's, and the prefactor goes with the electronic barrier at 300 °C. The lists of fastest steps rank only scissions, chosen transfers and desorption, and not additions or most other reverse steps, which may be faster.", "cycle": {"simulation": "rev-vdW-DF2's at 300 °C", "outcome": "self-limited growth", "its last cycle's balance for each Rh atom, to two figures, without traces but with side reactions, which an endless supply of gas can make huge": "Rh(CH2CHCH2)3(g) + 1.3 SiH3N(CH3)2(g) → 0.33 Rh3Si4(s) + 2.8 CH3CHCH2(g) + 0.14 HN(CH3)2(g) + 0.29 CH2CCH2(g) + 0.69 CH3NCH2(g) + 0.51 HCN(g) + 1.9 H2(g)", "route": "One closed route along that cycle's net flows, for one unit of Rh3Si4. Others run beside it, so its net reaction needn't be the balance.", "net": {"reaction": "3 Rh(CH2CHCH2)3(g) + 4 SiH3N(CH3)2(g) → Rh3Si4(s) + 9 CH3CHCH2(g) + 4 CH3NCH2(g) + 7/2 H2(g)", "electronic energy, and free energy at 200, 300 and 400 °C with each gas at 1 bar, in eV": {"rev-vdW-DF2": [-5.53, -12.9, -14.37, -15.83], "r²SCAN+rVV10": [-5.3, -12.68, -14.14, -15.6], "optB88-vdW": [-5.02, -12.39, -13.86, -15.32], "RPBE": [-7.23, -14.6, -16.07, -17.53]}, "agreement": "The functionals agree on the sign at 300 °C, where they differ by up to 2.21 eV, or 15% of its mean size.", "by_other_methods": {"about": "Enthalpy at 298 K, partly from measurement. The gases and the solid's free atoms are in each method, in Gaussians, with rev-vdW-DF2's vibrations. The atoms condense by their elements' measured enthalpies of sublimation (CRC Handbook, 2000), and a compound forms from its elements in rev-vdW-DF2. It has no spin–orbit coupling, whose lowering of a heavy atom would put deposition further downhill. No rate or simulation uses it. Against the tabulated enthalpies of 12 reductions of gaseous halides and oxides by H₂, the mean absolute error was 0.46 eV (20% of the mean size) in ωB97M-V, 0.55 (23%) in ωB97M(2) and 0.35 (15%) in CCSD(T). So ωB97M-V missed our pass mark (0.5 eV and 15%). On the 26 reactions by which the slabs' methods were checked, the mean absolute error was 0.72 eV (21% of the mean size) in ωB97M-V, 0.85 (25%) in ωB97M(2) and 0.32 (9.4%) in CCSD(T). On the 3 that burn ligands, the mean absolute error was 1.68 eV (2.7% of the mean size) in ωB97M-V, 1.68 (2.7%) in ωB97M(2) and 0.32 (2.1%) in CCSD(T) (on the 1 that gave a value). No scored case had Rh or Ir.", "enthalpy_at_25_°C_eV": {"CCSD(T)": -6.4, "ωB97M-V": -7.42, "ωB97M(2)": -5.2}}}, "doses": [{"dose": "Rh(CH2CHCH2)3", "sum": "3 Rh(CH2CHCH2)3(g) + 4 Si* → Rh3Si4(s) + 9/2 CH3CHCH2(g) + 9/2 CH2CHCH*", "steps": [{"step": "Rh(CH2CHCH2)3(g) → Rh(CH2CHCH2)3*", "times": "3", "rev-vdW-DF2": [-1.28, 0.0, 3.7, 3.7, 3.7], "r²SCAN+rVV10": [-1.51, 0.0, 3.7, 3.7, 3.7], "optB88-vdW": [-1.42, 0.0, 3.7, 3.7, 3.7], "RPBE": [-0.2, 0.0, 0.4, 0.2, 0.0]}, {"step": "Rh(CH2CHCH2)3* → Rh(CH2CHCH2)2(CH2CHCH)* + H*", "times": "3", "rev-vdW-DF2": [-1.42, 0.02, 13.0, 13.1, 13.1], "r²SCAN+rVV10": [-1.59, 0.01, 13.0, 13.1, 13.1], "optB88-vdW": [-1.34, 0.07, 12.8, 12.7, 12.6], "RPBE": [-0.37, 0.43, 8.9, 9.5, 9.9], "bonds_at_the_saddle": "C–H 1.49 Å", "log10_prefactor": 13.2}, {"step": "Rh(CH2CHCH2)2(CH2CHCH)* → Rh(CH2CHCH2)2* + CH2CHCH*", "times": "3", "rev-vdW-DF2": [-0.74, 0.73, 5.5, 6.9, 7.9], "r²SCAN+rVV10": [-0.81, 0.72, 5.6, 7.0, 8.0], "optB88-vdW": [-0.73, 0.68, 6.0, 7.3, 8.3], "RPBE": [-1.0, 0.43, 8.7, 9.5, 10.1], "bonds_at_the_saddle": "Rh–C 3.07 Å", "log10_prefactor": 13.3}, {"step": "Rh(CH2CHCH2)2* → Rh(CH2CHCH2)* + CH2CHCH2*", "times": "3", "rev-vdW-DF2": [-0.46, 0.49, 8.9, 9.7, 10.3], "r²SCAN+rVV10": [-0.47, 0.57, 8.0, 9.0, 9.7], "optB88-vdW": [-0.49, 0.44, 9.3, 10.1, 10.6], "RPBE": [-0.77, 0.38, 10.0, 10.7, 11.1], "bonds_at_the_saddle": "Rh–C 2.65 Å", "log10_prefactor": 14.0}, {"step": "Rh(CH2CHCH2)* → Rh* + CH2CHCH2*", "times": "3", "note": "Its lowest proposed path had no saddle. Any further barrier is the height of a pose on that path over the lowest one.", "rev-vdW-DF2": [0.77, 1.04, 1.8, 3.8, 5.1], "r²SCAN+rVV10": [0.86, 1.14, 0.7, 2.9, 4.4], "optB88-vdW": [0.7, 0.99, 2.4, 4.2, 5.5], "RPBE": [0.77, 1.18, 0.3, 2.5, 4.1], "log10_prefactor": 12.9}, {"step": "CH2CHCH2* → CH2CHCH* + H*", "times": "3/2", "rev-vdW-DF2": [0.12, 0.94, 3.6, 5.2, 6.3], "r²SCAN+rVV10": [0.05, 0.99, 3.1, 4.8, 5.9], "optB88-vdW": [0.11, 0.97, 3.4, 5.0, 6.2], "RPBE": [0.23, 0.99, 3.2, 4.8, 6.0], "bonds_at_the_saddle": "C–H 1.19 Å", "log10_prefactor": 13.5}, {"step": "CH2CHCH2* + H* → CH3CHCH2*", "times": "9/2", "rev-vdW-DF2": [0.0, 0.62, 7.1, 8.2, 9.0], "r²SCAN+rVV10": [0.06, 0.7, 6.3, 7.5, 8.3], "optB88-vdW": [-0.02, 0.68, 6.5, 7.7, 8.5], "RPBE": [-0.05, 0.69, 6.3, 7.6, 8.4], "bonds_at_the_saddle": "C–H 1.47 Å", "log10_prefactor": 13.6}, {"step": "CH3CHCH2* → CH3CHCH2(g)", "times": "9/2", "rev-vdW-DF2": [0.96, 0.96, 8.3, 9.9, 11.1], "r²SCAN+rVV10": [1.1, 1.1, 6.8, 8.7, 10.0], "optB88-vdW": [1.02, 1.02, 7.6, 9.4, 10.6], "RPBE": [0.26, 0.26, 13.0, 13.1, 13.1], "log10_prefactor": 18.4}, {"step": "Rh* → Rh(s)", "times": "3", "reaction_energy_eV": {"rev-vdW-DF2": -0.7, "r²SCAN+rVV10": -0.77, "optB88-vdW": -0.65, "RPBE": -0.54}}, {"step": "3/4 Rh(s) + Si* → 1/4 Rh3Si4(s)", "times": "4", "reaction_energy_eV": {"rev-vdW-DF2": -0.84, "r²SCAN+rVV10": -1.01, "optB88-vdW": -0.78, "RPBE": -0.84}}]}, {"dose": "SiH3N(CH3)2", "sum": "4 SiH3N(CH3)2(g) + 9/2 CH2CHCH* → 9/2 CH3CHCH2(g) + 4 CH3NCH2(g) + 7/2 H2(g) + 4 Si*", "steps": [{"step": "SiH3N(CH3)2(g) → SiH3N(CH3)2*", "times": "4", "rev-vdW-DF2": [-1.76, 0.0, 5.0, 4.9, 4.9], "r²SCAN+rVV10": [-1.98, 0.0, 5.0, 4.9, 4.9], "optB88-vdW": [-1.7, 0.0, 5.0, 4.9, 4.9], "RPBE": [-0.62, 0.0, 5.0, 4.3, 3.7]}, {"step": "SiH3N(CH3)2* → SiH2N(CH3)2* + H*", "times": "4", "rev-vdW-DF2": [-0.9, 0.05, 12.8, 12.9, 12.9], "r²SCAN+rVV10": [-0.98, 0.07, 12.6, 12.7, 12.8], "optB88-vdW": [-0.88, 0.07, 12.7, 12.8, 12.8], "RPBE": [-0.83, 0.07, 12.6, 12.7, 12.8], "bonds_at_the_saddle": "Si–H 2.11 Å", "log10_prefactor": 13.3}, {"step": "SiH2N(CH3)2* → N(CH3)2* + SiH2*", "times": "4", "rev-vdW-DF2": [0.59, 0.59, 7.5, 8.6, 9.4], "r²SCAN+rVV10": [0.66, 0.67, 6.6, 7.9, 8.7], "optB88-vdW": [0.52, 0.55, 7.9, 8.9, 9.6], "RPBE": [0.36, 0.51, 8.3, 9.3, 9.9], "bonds_at_the_saddle": "N–Si 2.64 Å", "log10_prefactor": 13.8}, {"step": "N(CH3)2* → CH3NCH2* + H*", "times": "4", "rev-vdW-DF2": [0.55, 0.82, 4.8, 6.1, 7.0], "r²SCAN+rVV10": [0.54, 0.86, 4.3, 5.7, 6.7], "optB88-vdW": [0.55, 0.84, 4.6, 5.9, 6.9], "RPBE": [0.61, 0.95, 3.4, 4.9, 6.0], "bonds_at_the_saddle": "C–H 1.67 Å", "log10_prefactor": 13.3}, {"step": "CH3NCH2* → CH3NCH2(g)", "times": "4", "rev-vdW-DF2": [1.48, 1.48, 1.9, 4.4, 6.2], "r²SCAN+rVV10": [1.65, 1.65, 0.1, 2.9, 4.9], "optB88-vdW": [1.5, 1.5, 1.7, 4.2, 6.0], "RPBE": [0.75, 0.75, 9.7, 10.8, 11.6], "log10_prefactor": 17.4}, {"step": "SiH2* → SiH* + H*", "times": "4", "rev-vdW-DF2": [0.03, 0.46, 8.1, 8.9, 9.5], "r²SCAN+rVV10": [0.0, 0.49, 7.8, 8.7, 9.3], "optB88-vdW": [0.04, 0.52, 7.4, 8.3, 9.0], "RPBE": [-0.13, 0.36, 9.2, 9.8, 10.2], "bonds_at_the_saddle": "Si–H 1.71 Å", "log10_prefactor": 12.9}, {"step": "SiH* → Si* + H*", "times": "4", "rev-vdW-DF2": [-0.23, 0.35, 9.7, 10.3, 10.7], "r²SCAN+rVV10": [-0.21, 0.38, 9.4, 10.1, 10.5], "optB88-vdW": [-0.28, 0.38, 9.4, 10.1, 10.5], "RPBE": [-0.21, 0.4, 9.1, 9.8, 10.3], "bonds_at_the_saddle": "Si–H 1.58 Å", "log10_prefactor": 13.4}, {"step": "CH2CHCH* + H* → CH2CHCH2*", "times": "9/2", "rev-vdW-DF2": [-0.12, 0.82, 4.5, 6.1, 7.2], "r²SCAN+rVV10": [-0.05, 0.95, 3.2, 5.0, 6.2], "optB88-vdW": [-0.11, 0.85, 4.2, 5.8, 6.9], "RPBE": [-0.23, 0.75, 5.3, 6.7, 7.7], "bonds_at_the_saddle": "C–H 1.19 Å", "log10_prefactor": 13.3}, {"step": "CH2CHCH2* + H* → CH3CHCH2*", "times": "9/2", "values": "as above"}, {"step": "CH3CHCH2* → CH3CHCH2(g)", "times": "9/2", "values": "as above"}, {"step": "2 H* → H2*", "times": "7/2", "note": "Its top is the highest of several saddles.", "rev-vdW-DF2": [0.52, 0.73, 6.4, 7.7, 8.5], "r²SCAN+rVV10": [0.69, 0.84, 5.3, 6.7, 7.7], "optB88-vdW": [0.55, 0.88, 4.9, 6.4, 7.5], "RPBE": [0.46, 0.84, 5.3, 6.7, 7.7], "bonds_at_the_saddle": "H–H 1.30 Å", "log10_prefactor": 14.1}, {"step": "H2* → H2(g)", "times": "7/2", "rev-vdW-DF2": [0.05, 0.05, 11.7, 11.7, 11.6], "r²SCAN+rVV10": [0.05, 0.05, 11.7, 11.7, 11.6], "optB88-vdW": [0.07, 0.07, 11.6, 11.5, 11.5], "RPBE": [-0.01, 0.0, 12.4, 12.3, 12.1], "log10_prefactor": 12.2}]}]}, "competing_reactions": {"fastest_steps_of_each_reactant_and_ligand": {"Rh(CH2CHCH2)3*": [{"step": "Rh(CH2CHCH2)3* → Rh(CH2CHCH2)2(CH2CHCH)* + H*", "values": "as above"}, {"step": "Rh(CH2CHCH2)3* → Rh(CH2CHCH2)2* + CH2CHCH2*", "note": "Its lowest proposed path only rose, with no saddle, so the barrier is a lower bound for that path.", "rev-vdW-DF2": [-2.28, 0.27, 10.0, 10.5, 10.9], "r²SCAN+rVV10": [-2.45, 0.31, 9.6, 10.2, 10.6], "optB88-vdW": [-2.18, 0.26, 10.1, 10.6, 10.9], "RPBE": [-1.6, 0.19, 10.9, 11.2, 11.4], "log10_prefactor": 12.9}, {"step": "Rh(CH2CHCH2)3* → Rh(CH2CHCH2)2(CH2CCH2)* + H*", "rev-vdW-DF2": [-1.5, 0.85, 5.9, 7.2, 8.1], "r²SCAN+rVV10": [-1.72, 0.86, 5.8, 7.1, 8.1], "optB88-vdW": [-1.37, 0.93, 5.0, 6.5, 7.5], "RPBE": [-0.41, 1.13, 2.8, 4.7, 6.0], "bonds_at_the_saddle": "C–H 1.71 Å", "log10_prefactor": 14.7}, {"step": "Rh(CH2CHCH2)3* → Rh(CH2CHCH2)3(g)", "rev-vdW-DF2": [1.28, 1.28, 4.7, 7.1, 8.6], "r²SCAN+rVV10": [1.51, 1.51, 2.3, 5.0, 6.9], "optB88-vdW": [1.42, 1.42, 3.2, 5.8, 7.6], "RPBE": [0.2, 0.2, 13.0, 13.1, 13.1], "log10_prefactor": 18.3}], "SiH3N(CH3)2*": [{"step": "SiH3N(CH3)2* → SiH2N(CH3)2* + H*", "values": "as above"}, {"step": "SiH3N(CH3)2* → N(CH3)2* + SiH3*", "rev-vdW-DF2": [-0.21, 0.69, 5.8, 7.1, 8.0], "r²SCAN+rVV10": [-0.21, 0.78, 4.9, 6.3, 7.3], "optB88-vdW": [-0.22, 0.63, 6.4, 7.6, 8.4], "RPBE": [-0.37, 0.73, 5.4, 6.8, 7.7], "bonds_at_the_saddle": "N–Si 2.23 Å", "log10_prefactor": 13.2}, {"step": "SiH3N(CH3)2* → SiH3N(CH3)2(g)", "rev-vdW-DF2": [1.76, 1.76, 0.5, 3.6, 5.8], "r²SCAN+rVV10": [1.98, 1.98, -1.9, 1.6, 4.1], "optB88-vdW": [1.7, 1.7, 1.1, 4.1, 6.2], "RPBE": [0.62, 0.62, 12.7, 13.1, 13.1], "log10_prefactor": 19.1}], "CH2CHCH2*": [{"step": "CH2CHCH2* → CH2CHCH* + H*", "values": "as above"}, {"step": "CH2CHCH2* → CH2CCH2* + H*", "rev-vdW-DF2": [0.42, 1.26, 1.0, 3.0, 4.5], "r²SCAN+rVV10": [0.38, 1.33, 0.2, 2.4, 3.9], "optB88-vdW": [0.43, 1.4, -0.5, 1.7, 3.4], "RPBE": [0.63, 1.48, -1.3, 1.1, 2.8], "bonds_at_the_saddle": "C–H 1.72 Å", "log10_prefactor": 14.1}]}, "the_precursor_alone": {"about": "One dose and purge of the precursor on the clean face at 400 °C, in rev-vdW-DF2's simulation.", "gases_given_off_less_taken_up_per_nm2": {"CH3CHCH2(g)": 39, "CH2CCH2(g)": 38, "Rh(CH2CHCH2)3(g)": -27, "C2H2(g)": 6.9, "H2(g)": 4.4, "C2H4(g)": 0.17, "CH3(g)": 0.039}, "left_on_each_nm2": {"C2*": 0.12, "Rh*": 0.093}, "one_of_its_routes": "Rh(CH2CHCH2)3(g) → Rh(s) + 3/2 CH3CHCH2(g) + 3/2 CH2CCH2(g)", "steps": [{"step": "Rh(CH2CHCH2)3(g) → Rh(CH2CHCH2)3*", "values": "as above"}, {"step": "Rh(CH2CHCH2)3* → Rh(CH2CHCH2)2(CH2CHCH)* + H*", "values": "as above"}, {"step": "Rh(CH2CHCH2)2(CH2CHCH)* → Rh(CH2CHCH2)2* + CH2CHCH*", "values": "as above"}, {"step": "Rh(CH2CHCH2)2* → Rh(CH2CHCH2)* + CH2CHCH2*", "values": "as above"}, {"step": "Rh(CH2CHCH2)* → Rh* + CH2CHCH2*", "values": "as above"}, {"step": "Rh* → Rh(s)", "values": "as above"}, {"step": "CH2CHCH2* → CH2CCH2* + H*", "times": "3/2", "values": "as above"}, {"step": "CH2CHCH* + H* → CH2CHCH2*", "values": "as above"}, {"step": "CH2CHCH2* + H* → CH3CHCH2*", "times": "3/2", "values": "as above"}, {"step": "CH3CHCH2* → CH3CHCH2(g)", "times": "3/2", "values": "as above"}, {"step": "CH2CCH2* → CH2CCH2(g)", "times": "3/2", "rev-vdW-DF2": [1.84, 1.84, -0.6, 2.6, 4.9], "r²SCAN+rVV10": [2.06, 2.06, -3.0, 0.7, 3.2], "optB88-vdW": [1.79, 1.79, -0.1, 3.1, 5.3], "RPBE": [0.94, 0.94, 9.0, 10.6, 11.7], "log10_prefactor": 18.8}]}, "by_thermodynamics": {"about": "Each reactant's most favourable overall reaction by itself or with the film, whatever its rate, among the calculated solids and this network's gases, by rev-vdW-DF2's free energy at 300 °C.", "Rh(CH2CHCH2)3": {"reaction": "3/2 RhSi(s) + Rh(CH2CHCH2)3(g) → 1/2 Rh5Si3(s) + 21/4 C(s) + 15/4 CH4(g)", "electronic energy, and free energy at 200, 300 and 400 °C with each gas at 1 bar, in eV": {"rev-vdW-DF2": [-5.8, -7.54, -7.87, -8.18], "r²SCAN+rVV10": [-5.97, -7.71, -8.04, -8.36], "optB88-vdW": [-5.79, -7.53, -7.86, -8.18], "RPBE": [-5.33, -7.07, -7.4, -7.71]}, "agreement": "The functionals agree on the sign at 300 °C, where they differ by up to 0.64 eV, or 8% of its mean size."}, "SiH3N(CH3)2": {"reaction": "SiH3N(CH3)2(g) → 1/4 Si3N4(s) + 1/4 SiC(s) + H2(g) + 7/4 CH4(g)", "electronic energy, and free energy at 200, 300 and 400 °C with each gas at 1 bar, in eV": {"rev-vdW-DF2": [-2.97, -3.84, -4.0, -4.16], "r²SCAN+rVV10": [-3.24, -4.11, -4.27, -4.43], "optB88-vdW": [-3.0, -3.87, -4.04, -4.19], "RPBE": [-2.63, -3.5, -3.66, -3.82]}, "agreement": "The functionals agree on the sign at 300 °C, where they differ by up to 0.61 eV, or 15% of its mean size."}}, "decomposition_in_the_gas": {"method": "Single points in Gaussian bases in our DFT code, on PBE0-D3(BJ) structures, for the single steps that a search with the learned potential OrbMol-v2 found likeliest. Saddles have transition-state theory's rates, and bonds that break without one a ceiling, from rejoining at every collision. The rates are for 10 Pa of the vapour in 100 Pa of N2, and are forward ones alone, so less is lost where the products rejoin. Surfaces, chains and routes of several steps aren't counted, and can be far faster. Against 5 measured rates of silanes' and aluminium alkyls' eliminations at high pressure, the rates were off by a mean factor of 18.1 in ωB97M-V, 19.8 in PBE0-D3(BJ) and 86.0 in r²SCAN-D4. As free-energy barriers, in ωB97M-V, 8 differences between them of over 0.2 eV (0.68 on average) were 29% off, and 100% had the right sign. So ωB97M-V missed our pass mark (tenfold, with differences under 50% off and 85% right in sign). No transition metal's rate was checked, nor the slowing at low pressure. These rates aren't in the simulation.", "Rh(CH2CHCH2)3": {"fastest_at_400_°C": "Rh(CH2CHCH2)3 → Rh(CH2CHCH2)2 + CH2CHCH2", "doubts": ["Some of these results are doubtful; see the notes after them."], "log10 of a ceiling on the calculated channels' forward rate per second at 200, 300 and 400 °C": {"ωB97M-V": [-1.8, 1.6, 3.9], "PBE0-D3(BJ)": [-2.3, 1.6, 4.2], "r²SCAN-D4": [-3.0, 1.0, 3.7], "ωB97M(2)": [-7.4, -2.7, 0.6], "CCSD(T)": [-5.3, -1.0, 2.1]}, "notes_on_the_results": {"doubts": ["The total lacks Rh(CH2CHCH2)3 → RhH(CH2CHCH2)2 + CH2CCH2, which has no rate but may be faster.", "ωB97M-V's energy of Rh(CH2CHCH2)3 → Rh(CH2CHCH2)2 + CH2CHCH2 is 34 kJ/mol below CCSD(T)'s 261 (both electronic), so the main value is unsure.", "The energy of Rh(CH2CHCH2)3 → Rh(CH2CHCH2)2 + CH2CHCH2 by ωB97M(2) lies 51 kJ/mol outside the other functionals' 221 to 227 (all electronic). Either side may be wrong."]}}, "SiH3N(CH3)2": {"fastest_at_400_°C": "SiH3N(CH3)2 → SiHN(CH3)2 + H2", "log10 of the calculated channels' forward rate per second at 200, 300 and 400 °C": {"ωB97M-V": [-14.8, -9.8, -6.3], "PBE0-D3(BJ)": [-13.4, -8.7, -5.3], "r²SCAN-D4": [-12.9, -8.3, -4.9], "ωB97M(2)": [-15.8, -10.6, -7.0], "CCSD(T)": [-15.0, -10.0, -6.5]}}}}, "simulated_growth": {"about": "Simulated every 25 °C. Growth is the metal's atoms a nm² in the last cycle, and counts from 0.15. It's unlimited, as in chemical vapour deposition, if it's over 30 or if a dose of the precursor by itself still deposits over a quarter as much after 200 to 1,900 s of it, on the shared steps, which lack any traps or routes that this cycle's add. That deposit may then still be changing, by tenfold or more. What one reactant deposits otherwise is named at about that share, and etching is a net loss of the metal. Such rates assume an endless supply of gas. Self-limited growth needn't be saturated, since the cycle may clear the residues that stop a reactant by itself. A window is where growth is self-limited, the metal's share of the deposit is within 9 at.% of the film's, the precursor doesn't go on depositing with its residues, and no foreign solid is named. One is named only if it's favoured at the end of every dose (in unlimited growth, of the precursor's), among the elements and the incomplete set of compounds, nearly all binary, that were calculated. The face also has to hold over one atom a nm² of each of its foreign elements, even if only in whole ligands, so a solid may be favoured within a window too. Of several, the one that gains most for each of its atoms is named, though another may be more stable. Wherever growth passed those tests as self-limited, up to five cycles were also run with the precursor's dose 100 times as long, and likewise with that of any co-reactant with Al or Zn. The precursor's part of a deposit is its metal, and that co-reactant's is all the rest. Unless that part was then under 4.5 atoms a nm², or under 7.5 times the usual growth, whole runs followed with the dose 10 and 100 times as long, and one that swings gives its mean. A rise from one length to the next is steep if each usual dose's length adds over 0.15 atoms a nm², and over a quarter of the usual growth. Growth doesn't count as self-limited where that part passes 45 atoms a nm² (80 for the precursor on a metal, with a co-reactant of Si or B, or with one of Al or Zn where the precursor alone deposits under 0.15) with or after a steep rise, even if it then levels off. Where the hundredfold dose gave under 45, but over 13.5 and over 22.5 times the usual growth, a dose 1,000 times as long was run too, which counts only if its own rise is steep. All those runs start from the clean face, which a longer dose can poison sooner, so a rise can be missed. The amounts are given up to 400 °C, and not for the further runs. All four functionals put every checked deposition from a halide, a carbonyl or RuO4 too far uphill, by about half of its enthalpy's mean size, so a lack of growth, or etching, may be false even where they agree.", "doubt": "At 300 °C in rev-vdW-DF2; 50 to 75 °C in optB88-vdW; 150 to 300 and 425 to 650 °C in RPBE the deposit's ratio of Si to Rh is over an eighth off 1, so some or all of it is another silicide or the metal, though it counts as RhSi. Any metal from the precursor by itself grows at this compound face's rates, though it would soon cover the face, so such growth may be false. As the precursor lands, a ligand already lets go of much of its hold on the metal, so its binding includes that, and its first barriers aren't those of the whole molecule. Whether a search finds such a form is partly chance, and can make similar precursors' binding differ by over 2 eV. The precursor's carbon has no sink in the model's main runs, so any that stays shuts the face, and limits the growth by assumption. A lack of deposition by the precursor alone, or a window's upper end, is therefore no sign that it's stable. In the other limit, if its carbon can also become graphite with no barrier, which may be too easy, the precursor alone first goes on depositing at 300 °C in rev-vdW-DF2. Only bare C atoms and chains become graphite, so any other fragments can jam the face, and delay that by over 100 K. In rev-vdW-DF2 at 300 °C more of the metal goes into Rh3Si4 than into RhSi. It counts as the film because the whole deposit is within 9 at.% of its composition. Whether rev-vdW-DF2 has a window rests on which adsorbates are assumed to crowd each other.", "rev-vdW-DF2": {"outcomes": {"50 °C": "no growth of RhSi", "75 °C": "no growth of RhSi, with solid C favoured", "100 to 125 °C": "self-limited growth, with solid C favoured", "150 to 175 °C": "no growth of RhSi, with solid C favoured", "200 to 275 °C": "self-limited growth, with solid C favoured", "300 °C": "self-limited growth", "325 to 650 °C": "unlimited growth, with solid C favoured"}, "°C": [100, 150, 200, 250, 300, 350, 400], "Rh in a cycle": [0.34, 0.086, 0.65, 2.4, 3.1, 4.2, 24], "Si in a cycle": [0.46, 0.12, 0.86, 3.2, 4.1, 5.7, 32], "Rh from the precursor alone, with no sink for its carbon": [0, 0, 0, 0, 0.18, 3.9, 28], "Rh from the precursor alone, if its residues can form solids, and its carbon graphite, with no barrier": [0, 0, 0, 0, 0.21, 4.1, 30], "still_changing_in_the_last_cycle": "125 to 150 °C", "earlier_cycles_that_did_grow_where_the_last_doesn't,_if_ten_or_more": {"75 °C": 29, "150 °C": 43, "175 °C": 12}, "C left in broken ligands by its first dose": [12, 17, 17, 17, 15, 0.57, 0.27], "at_75_°C_where_the_cycles_give_no_growth": {"left_on_each_nm2": {"Si*": 15, "CH2CHCH*": 3.2, "Rh(CH2CHCH2)*": 0.6, "Rh(CH2CHCH2)(CH2CHCH)*": 0.27}, "most_limiting_step": "Rh(CH2CHCH2)* → Rh* + CH2CHCH2*, in the dose and purge of SiH3N(CH3)2. Its barrier on the bare face is 1.04 eV. Made ten times faster both ways, it raises the growth a few cycles later from 0.091 to 0.26, the most of 21 tried that pile up no residue. Over the last 20 of 200 more cycles the mean growth is 0.25 with that haste, and 0.091 without. It makes a bare adatom, which real growth may not need."}}, "r²SCAN+rVV10": {"outcomes": {"50 to 75 °C": "no growth of RhSi", "100 °C": "no growth of RhSi, with solid SiC favoured", "125 to 200 °C": "no growth of RhSi, with solid C favoured", "225 to 350 °C": "self-limited growth, with solid C favoured", "375 to 650 °C": "unlimited growth, with solid C favoured"}, "°C": [100, 150, 200, 250, 300, 350, 400], "Rh in a cycle": [0.13, 0.091, 0.1, 0.41, 1.1, 2.8, 3.2], "Si in a cycle": [0.17, 0.12, 0.14, 0.55, 1.5, 3.7, 4.3], "Rh from the precursor alone, with no sink for its carbon": [0.019, 0, 0, 0, 0.0053, 0.31, 3.5], "Rh from the precursor alone, if its residues can form solids, and its carbon graphite, with no barrier": [0.019, 0, 0, 0, 0.0061, 0.36, 4.1], "earlier_cycles_that_did_grow_where_the_last_doesn't,_if_ten_or_more": {"100 °C": 13, "125 °C": 58}, "C left in broken ligands by its first dose": [7.7, 12, 18, 18, 17, 15, 1.9], "at_200_°C_where_the_cycles_give_no_growth": {"left_on_each_nm2": {"Si*": 15, "CH2CHCH*": 4.6, "CN*": 0.18}, "most_limiting_step": "CH2CHCH* + H* → CH2CHCH2*, in the dose and purge of SiH3N(CH3)2. Its barrier on the bare face is 0.95 eV. Made ten times faster both ways, it raises the growth a few cycles later from 0.1 to 0.73, the most of 18 tried that pile up no residue. Over the last 20 of 200 more cycles the mean growth is 0.18 with that haste, and 0.1 without."}}, "optB88-vdW": {"outcomes": {"50 to 75 °C": "self-limited growth", "100 °C": "self-limited growth, with solid SiC favoured", "125 to 325 °C": "self-limited growth, with solid C favoured", "350 to 650 °C": "unlimited growth, with solid C favoured"}, "°C": [100, 150, 200, 250, 300, 350, 400], "Rh in a cycle": [1.7, 0.17, 1.1, 1.8, 3.0, 3.3, 5.9], "Si in a cycle": [2.3, 0.23, 1.4, 2.5, 4.0, 4.4, 7.8], "Rh from the precursor alone, with no sink for its carbon": [0, 0, 0, 0, 0.008, 2.9, 5.7], "Rh from the precursor alone, if its residues can form solids, and its carbon graphite, with no barrier": [0, 0, 0, 0, 0.0081, 3.0, 6.0], "still_changing_in_the_last_cycle": "125 °C", "C left in broken ligands by its first dose": [15, 18, 18, 18, 17, 14, 0.032]}, "RPBE": {"outcomes": {"50 to 125 °C": "no growth of RhSi", "150 to 300 °C": "self-limited growth", "325 to 400 °C": "unlimited growth, with solid C favoured", "425 to 650 °C": "unlimited growth"}, "°C": [100, 150, 200, 250, 300, 350, 400], "Rh in a cycle": [0.036, 0.3, 0.39, 0.4, 0.39, 0.41, 0.54], "Si in a cycle": [0.048, 0.39, 0.52, 0.53, 0.52, 0.55, 0.71], "Rh from the precursor alone, with no sink for its carbon": [0.0052, 0.007, 0.007, 0.0096, 0.028, 0.56, 0.64], "Rh from the precursor alone, if its residues can form solids, and its carbon graphite, with no barrier": [0.0052, 0.007, 0.007, 0.0096, 0.31, 0.56, 0.64], "C left in broken ligands by its first dose": [1.0, 1.2, 1.8, 1.9, 1.9, 1.4, 0.053], "at_125_°C_where_the_cycles_give_no_growth": {"left_on_each_nm2": {"Si*": 13, "Rh(CH2CHCH2)*": 0.6}, "most_limiting_step": "Rh(CH2CHCH2)* → Rh* + CH2CHCH2*, in the dose and purge of SiH3N(CH3)2. Its barrier on the bare face is 1.18 eV. Made ten times faster both ways, it raises the growth a few cycles later from 0.15 to 0.31, the most of 16 tried that pile up no residue. Over the last 20 of 200 more cycles the mean growth is 0.31 with that haste, and 0.15 without. It makes a bare adatom, which real growth may not need."}}, "rev-vdW-DF2, if every adsorbate crowds every other": {"50 to 650 °C": "no growth of RhSi"}}, "one_simulated_cycle": {"about": "Cycle 100 of rev-vdW-DF2's simulation at 300 °C, on each nm². Only the largest amounts are given.", "doses": [{"dose": "Rh(CH2CHCH2)3", "gases_given_off_less_taken_up": {"CH3CHCH2(g)": 3.8, "Rh(CH2CHCH2)3(g)": -3.1, "H2(g)": 0.4, "CH2CCH2(g)": 0.29, "C2H2(g)": 0.13, "HCN(g)": 0.081}, "left_after_its_purge": {"Si*": 10, "CH2CHCH*": 4.4, "SiCH2CHCH2*": 0.75, "CN*": 0.45}, "change_in_solids": {"Rh3Si4(s)": 0.99, "RhSi(s)": 0.13}}, {"dose": "SiH3N(CH3)2", "gases_given_off_less_taken_up": {"H2(g)": 5.3, "CH3CHCH2(g)": 4.9, "SiH3N(CH3)2(g)": -4.1, "CH3NCH2(g)": 2.1, "HCN(g)": 1.5, "CH2CCH2(g)": 0.59, "HN(CH3)2(g)": 0.43}, "left_after_its_purge": {"Si*": 15, "CN*": 0.54, "CH2CHCH*": 0.055}, "change_in_solids": {"RhSi(s)": -0.12, "Rh3Si4(s)": 0.041}}]}, "simulated_window_up_to_400_°C": {"rev-vdW-DF2": "300 °C", "r²SCAN+rVV10": "none", "optB88-vdW": "50 to 75 °C", "RPBE": "150 to 300 °C", "agreement": "The functionals disagree on whether there is one.", "rev-vdW-DF2, if every adsorbate crowds every other": "none", "rev-vdW-DF2, if the steps whose tops weren't found have no barrier": "300 °C", "what the precursor's own deposition leaves of each window if its carbon can also become graphite with no barrier": {"rev-vdW-DF2": "300 °C", "optB88-vdW": "50 to 75 °C", "RPBE": "150 to 275 °C"}, "caveat": "Within rev-vdW-DF2's window, a long dose of the precursor by itself favours solid C. It might go on decomposing on that solid, which the model can't show, so a real window may end far lower.", "solids_within_a_cycle": "At 300 °C rev-vdW-DF2 favours solid C after Rh(CH2CHCH2)3, by 1.84 eV an atom. The model keeps such atoms on top, for another dose to remove, so a real film may be less pure, or that solid.", "self-limited growth, without the window's other conditions": {"rev-vdW-DF2": "100 to 125 and 200 to 300 °C", "r²SCAN+rVV10": "225 to 350 °C", "optB88-vdW": "50 to 325 °C", "RPBE": "150 to 300 °C"}}}